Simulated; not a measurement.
{"formula": "GaAl7N8", "space_group": "Cm", "property": "relaxed structure and formation energy", "method": {"name": "r²SCAN", "program": "dft", "known_error": "On compounds other than oxides and halides in our tests, it missed measured formation enthalpies by 0.06 eV per atom and volumes by 1.6% on average. Its competing phases and elements may have used one too. Put on one zero, their energies agreed within 0.13 meV per atom in nine of ten, but about one magnetic run in fifty ended in another state."}, "notes": ["A learned potential took the relaxation's first steps, and DFT finished it. No distortion of lower symmetry was looked for, except any that an order of spins or orbitals brings, so the crystal may be unstable against one.", "The hull is built from a list of measured and predicted phases of these elements, in the same method. Most of those were relaxed by a learned potential and then loosely by DFT, which in a few left the potential's cell as it was.", "A label such as Al1 counts that element's sites, in the structure's order.", "The formation energy is relative to α-Ga, fcc Al and N₂ molecules.", "Our list of phases has no other structure of this formula, so none was compared.", "The gap in r²SCAN is typically 20 to 30% too narrow, by our tests."], "caution": "Some of these results are doubtful; see the notes after them.", "values": {"formation_energy_eV_per_atom": -1.506, "energy_above_hull_meV_per_atom": 3, "cohesive_energy_eV_per_atom": 5.65, "band_gap_eV": 4.47, "density_g_per_cm3": 3.65, "volume_Å3_per_atom": 10.53, "magnetic_order": "none", "dimensions_of_bonding": 3, "is_polar": true, "nearest_neighbours_Å": {"Al–N": 1.88, "Ga–N": 1.94}, "neighbours": {"Ga": "4 N (3 at 1.94 and 1 at 1.95 Å) [GaN₄ tetrahedron]", "Al1, Al2, Al3, Al4 and Al5": "4 N at 1.88 to 1.91 Å [AlN₄ tetrahedron]", "N1, N2 and N5": "4 Al at 1.89 to 1.91 Å", "N3, N4 and N6": "3 Al at 1.88 to 1.90 Å and 1 Ga at 1.94 to 1.95 Å"}, "shortest_distances_of_other_pairs_Å": {"Al–Al": 3.07, "Ga–Al": 3.08}, "lowest_mixture_of_other_formulas": [{"formula": "AlN", "space_group": "P6_3mc", "share_of_atoms": 0.875, "formation_energy_eV_per_atom": -1.631, "structure_is_from": "the Materials Project"}, {"formula": "GaN", "space_group": "P6_3mc", "share_of_atoms": 0.125, "formation_energy_eV_per_atom": -0.653, "structure_is_from": "the Materials Project"}], "energy_above_that_mixture_meV_per_atom": 3}, "structure": {"cell": {"a": 10.018, "b": 6.231, "c": 7.364, "beta": 132.88}, "sites": [["Ga", "2a", 0, 0, 0], ["Al", "2a", 0.0854, 0, 0.6667], ["Al", "2a", 0.5012, 0, 0.0005], ["Al", "2a", 0.5827, 0, 0.666], ["Al", "4b", 0.2511, 0.2502, 0.5007], ["Al", "4b", 0.3348, 0.2494, 0.1681], ["N", "2a", 0.3109, 0, 0.0007], ["N", "2a", 0.3929, 0, 0.6667], ["N", "2a", 0.8053, 0, 1], ["N", "2a", 0.8928, 0, 0.6602], ["N", "4b", 0.0613, 0.2506, 0.5007], ["N", "4b", 0.1471, 0.2547, 0.1709]], "relaxed_in": "r²SCAN", "before_relaxation": {"source": "an ordered model of a disordered alloy, made by putting other elements into a structure from the Materials Project or the Crystallography Open Database and relaxing it with the learned potential PET-OMat", "space_group": "Cm", "cell": {"a": 10.078, "b": 6.284, "c": 7.417, "beta": 132.79}, "sites": [["Ga", "2a", 0, 0, 0], ["Al", "2a", 0.0851, 0, 0.6665], ["Al", "2a", 0.501, 0, 0.0005], ["Al", "2a", 0.5825, 0, 0.6659], ["Al", "4b", 0.2508, 0.2502, 0.5007], ["Al", "4b", 0.3345, 0.2495, 0.1681], ["N", "2a", 0.3104, 0, 0.0006], ["N", "2a", 0.3924, 0, 0.6667], ["N", "2a", 0.8044, 0, 0.9998], ["N", "2a", 0.892, 0, 0.6595], ["N", "4b", 0.0608, 0.2505, 0.5006], ["N", "4b", 0.1468, 0.2552, 0.1713]]}}, "notes_on_the_results": {"notes": ["Through its 4 N, Ga shares corners with 12 Al. Through their 4 N, Al1 and Al3 each share corners with 1 Ga and 11 Al (Al–N–Al 108 to 112°). Through their 4 N, Al2, Al4 and Al5 each share corners with 2 Ga and 10 Al (Al–N–Al 108 to 112°).", "No moments survive from a start with parallel spins.", "Whether the band gap is direct is left open, since the calculated cell is nearly 4 copies of a smaller one, whose bands it folds together."]}, "run_times": {"relaxation_and_ground_state": ["The learned potential PET-MAD, first guess at the structure, which DFT may not use (16 atoms): 14 s on 4 vCPUs (Intel Xeon).", "r²SCAN single point, 2 runs (16 atoms): 11 s (63 k-points, spin-polarised) and 11 s (245 k-points) on 4 vCPUs (AMD EPYC 9R45).", "r²SCAN relaxation (16 atoms, 63 k-points, 4 steps): 14 s on 4 vCPUs (Intel Xeon 6975P-C).", "r²SCAN single point with band energies (16 atoms, 63 k-points, bands at 139 k-points): 14 s on 16 vCPUs (Intel Xeon).", "r²SCAN single point with band energies (16 atoms, 63 k-points, bands at 6 k-points): 7 s on 4 vCPUs (Intel Xeon 6975P-C).", "Together these used 7.5 vCPU-minutes."]}}